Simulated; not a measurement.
{"formula": "Tb(SeO3)Cl", "space_group": "Pnma", "property": "elastic stiffness", "method": {"name": "r²SCAN, from the stresses under strains of about 1% with the atoms relaxed, at 0 K", "program": "our DFT code", "known_error": "In our tests of r²SCAN on semiconductors and insulators without moments, the bulk modulus was typically 6% from the measured one (167 crystals), and the shear modulus 4%, mostly too high (57)."}, "notes": ["The constants are the independent ones, in Voigt's notation, with x along a and y in the plane of a and b.", "The first three moduli are a polycrystal's, as Hill's means of Reuss's and Voigt's bounds, and they give the sound speeds and the Debye temperature. The hydrostatic bulk modulus is a single crystal's, in the limit of zero pressure. The minimum conductivity is Cahill's estimate of what vibrations alone would carry in the same solid fully disordered, at high temperature, and isn't the crystal's.", "An elastically stable crystal can still have unstable vibrations.", "With 4f held in the core, any softening from those electrons' order or their response to a strain is left out. In our tests on 19 such crystals of trivalent lanthanides, eight of them elements, the bulk modulus was typically 4% from the measured one.", "The remaining notes are on the crystal's structure and ground state.", "Tb is calculated as trivalent, with its 4f electrons held in the core, so their moment and levels are left out. Its PAW file is pslibrary's, regenerated with an added f projector that was set by agreement with VASP.", "Tb's filled 4f level can really lie above the anions' bands, and narrow the gap greatly.", "The gap in r²SCAN is usually too narrow, unless a real 4f level lies inside it."], "caution": "Some of these results are doubtful; see the notes after them.", "values": {"bulk_modulus_GPa": 42.9, "shear_modulus_GPa": 21.4, "young_modulus_GPa": 55.1, "poisson_ratio": 0.29, "elastically_stable": true, "elastic_constants_GPa": {"C11": 36.5, "C12": 11.8, "C13": 38.5, "C22": 170, "C23": 26.6, "C33": 115, "C44": 19.1, "C55": 38.3, "C66": 5.6}, "density_g_per_cm3": 4.74, "hydrostatic_bulk_modulus_GPa": 33.0, "bulk_modulus_bounds_GPa": [33.0, 52.9], "shear_modulus_bounds_GPa": [13.9, 29.0], "universal_anisotropy_index": 6.0, "bulk_over_shear_modulus": 2.01, "young_moduli_along_x_y_z_GPa": [23.6, 164, 73.5], "linear_compressibilities_along_x_y_z_per_TPa": [27.7, 4.19, -1.53], "longitudinal_sound_speed_km_per_s": 3.88, "transverse_sound_speed_km_per_s": 2.13, "mean_sound_speed_km_per_s": 2.37, "debye_temperature_K": 266, "minimum_lattice_thermal_conductivity_W_per_m_K": 0.64}, "structure": {"cell": {"a": 7.308, "b": 6.977, "c": 8.832}, "sites": [["Tb", "4c", 0.1046, 0.25, 0.0385], ["Se", "4c", 0.2117, 0.25, 0.6319], ["Cl", "4c", 0.4376, 0.25, 0.1841], ["O", "4c", 0.2507, 0.25, 0.8185], ["O", "8d", 0.1413, 0.5736, 0.069]], "relaxed_in": "r²SCAN", "starting_structure": "a calculated one from the Materials Project"}, "ground_state": {"method": "r²SCAN", "program": "our DFT code", "energy_above_hull_meV_per_atom": 0, "magnetic_order_without_4f_moments": "none"}, "notes_on_the_results": {"notes": ["The crystal is so anisotropic that its polycrystal's moduli are only a rough guide."]}, "run_times": {"this_property": ["Our DFT code, r²SCAN relaxation in a fixed cell for the elastic constants, 7 runs (24 atoms, 48 k-points): from 20 s (2 steps) to 43 s (6 steps) on 16 vCPUs, summing to 3.6 min."]}}